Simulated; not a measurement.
{"formula": "BaSr2MnCl8", "space_group": "P2/m", "property": "refractive index and optical absorption", "method": {"name": "r²SCAN+U+rVV10 by independent particles, moved to HSE06's gap, without excitons, local fields, phonons or spin–orbit coupling", "program": "dft", "known_error": "We have no test on magnets, and in our tests on 54 other crystals with direct gaps over 1.2 eV, it missed the refractive index measured below the gap by 3% on average."}, "notes": ["In a magnet one shift for all transitions is crude, and those within an ion's own shell, which colour many such crystals, are missing.", "The onsets share the error of HSE06's gap. We have no test on such salts of divalent manganese, and in our tests on ten ionic halides without moments, to which it gave 4 to 6 eV, HSE06 was 1.1 to 2.6 eV narrower than the measured band gap.", "The remaining notes are on the crystal's structure and ground state.", "In our tests on five chlorides and bromides, the gap in r²SCAN with a U was up to 1.5 eV too narrow.", "r²SCAN+U+rVV10 can choose the wrong magnetic order, or give one to a crystal that really has none."], "caution": "The crystal's structure or ground state is in some doubt; see the notes after the results.", "structure": {"cell": {"a": 6.484, "b": 8.761, "c": 6.348, "beta": 89.87}, "sites": [["Ba", "1a", 0, 0, 0], ["Sr", "2l", 0.5, 0.2651, 0.5], ["Mn", "1b", 0, 0.5, 0], ["Cl", "2m", 0.2562, 0, 0.6052], ["Cl", "2n", 0.2325, 0.5, 0.667], ["Cl", "4o", 0.2345, 0.2874, 0.1373]], "relaxed_in": "r²SCAN+U+rVV10 (U = 1.7 eV on Mn)", "starting_structure": "a calculated one from the Alexandria database"}, "values": {"refractive_index_at_long_wavelengths": 1.68, "electronic_permittivity": 2.83, "refractive_index_at_589_nm": 1.7, "refractive_index_at_589_nm_by_polarisation": {"at 19° from c": 1.69, "at 19° from a": 1.7, "along b": 1.72}, "birefringence_at_long_wavelengths": 0.028, "birefringence_at_589_nm": 0.029, "abbe_number": 44, "onset_of_direct_absorption_at_1_per_μm_eV": 6.05, "onset_above_band_gap_eV": 0.7, "onset_of_direct_absorption_at_10_per_μm_eV": 6.71, "direct_absorption_at_589_nm_per_μm": 0, "efficiency_of_an_ideal_solar_cell_0.5_μm_thick_by_direct_absorption_percent": 0.0}, "ground_state": {"method": "r²SCAN+U+rVV10", "program": "dft", "energy_above_hull_meV_per_atom": 98, "magnetic_order": "ferromagnetic", "kind_of_order_is_decided_in_this_method": false}, "notes_on_the_results": {"notes": ["Every transition is moved up by 0.84 eV, which makes the least direct gap 5.38 eV, as in HSE06. The band gap in HSE06 is 5.35 eV, and without phonons nothing is absorbed between the two.", "The transition across r²SCAN+U+rVV10's least direct gap, at Γ, is forbidden or nearly so: its Kane energy 2|p|²/m is under 0.01 eV. The first transition at that point whose mean Kane energy is 1 eV or more lies 0.85 eV higher.", "Direct absorption that is under 1 per μm, but can still matter in a thick piece, begins at the least direct gap of 5.38 eV.", "Some polarisation reaches 1 per μm at 6.02 eV, and at 6.21 eV all of them do, a spread of 0.19 eV. The first polarisation lies along b and the last at 26° from a, 90° apart.", "Up to 12 eV, the mean ε₂, smoothed by 0.1 eV, has a peak of 4.4 at 8.9 eV.", "The remaining notes are on the crystal's structure and ground state.", "The magnetic order is undecided, since the lowest states are too close to rank with confidence.", "The gap depends on the order: in r²SCAN+U+rVV10 and on the same k-points, another state, with opposed spins and no net moment, has a gap that is 0.19 eV wider."]}, "run_times": {"this_property": ["HSE06 single point with band energies (12 atoms, 16 k-points, bands at 4 k-points, spin-polarised): 38 s on 16 vCPUs (Intel Xeon).", "r²SCAN+U+rVV10 single point with independent-particle optics (12 atoms, 108 k-points, 137 bands, k·p interpolation between the k-points, spin-polarised): 90 s on 16 vCPUs (Intel Xeon).", "r²SCAN+U+rVV10 single point with independent-particle optics (12 atoms, 108 k-points, 1 k-point for the optics, 55 empty bands, spin-polarised): 73 s on 16 vCPUs (Intel Xeon).", "Together these used 54 vCPU-minutes."]}}